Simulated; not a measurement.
{"formula": "AgIn3P2Se2", "space_group": "P-4m2", "property": "point defect", "of": {"defect": "Sn on In's site", "site": ["In", "1d", 0, 0, 0.5]}, "method": {"name": "DD-RSH-CAM supercell at one k-point, with the atoms held where r²SCAN+rVV10 left them after a search in PBEsol, and corrected for its size", "program": "VASP 6.6.1, with our DFT code for the band gap and the permittivities, and pydefect 0.10.1 for the correction", "known_error": "Seventeen donors' levels were 0.19 eV from measured ones on average, but the six deeper than 0.1 eV were 0.4 off and the worst 1.7."}, "notes": ["Those differ slightly, which adds to the error of any difference between the runs, and can by itself fail a check.", "Only the nearest neighbours are listed, so longer bonds may be left out.", "A shallow level's depth isn't the hybrid's own, since the model takes its mass and permittivity from the study in r²SCAN.", "The remaining notes are on the crystal's structure and ground state.", "r²SCAN+rVV10 puts Cu's and Ag's filled d levels too high, so such a compound's gap is typically 0.6 to 1.1 eV too narrow, and can close."], "caution": "Some of these results are doubtful; see the notes after them.", "values": {"host_band_gap_eV": 1.15, "stable_charges": [1, 0], "transition_levels": [{"charges": "+1/0", "above_valence_band_eV": 1.14, "below_conduction_band_eV": 0.01, "kind": "shallow donor"}]}, "structure": {"cell": {"a": 4.175, "c": 12.172}, "sites": [["Ag", "1a", 0, 0, 0], ["In", "1d", 0, 0, 0.5], ["In", "2f", 0.5, 0.5, 0.2597], ["P", "2g", 0, 0.5, 0.3795], ["Se", "2g", 0, 0.5, 0.8686]], "relaxed_in": "r²SCAN+rVV10", "starting_structure": "a calculated one, made by putting other elements into a structure from the Materials Project or the Crystallography Open Database and relaxing it with the learned potential PET-OMat"}, "ground_state": {"method": "r²SCAN+rVV10", "program": "our DFT code", "energy_above_hull_meV_per_atom": 12, "magnetic_order": "none"}, "notes_on_the_results": {"notes": ["Charges from +1 to −1 were calculated, in a supercell of 64 atoms whose images lie 11.8 Å apart. There, at one mean-value k-point, away from Γ, VASP relaxed twelve defect structures with PBEsol, and then, with r²SCAN+rVV10, the best at each charge that the defect held. A relaxation stops, often at its first step in the second functional, once it is predicted to gain under 4 meV more in the first or 8 meV in the second, and that gain is counted. One that runs out of steps may have up to 50 meV left. The size correction (after Kumagai and Oba) uses a static permittivity of 10.3 to 11.2 by axis, from our DFT code's perturbation theory with r²SCAN. That functional gives this crystal a direct gap of only 0.47 eV, so the permittivity is a rough one, from a coarse k-mesh that avoids the points of high symmetry. Of two sites it is on the one that is lowest at a charge of +1, by 0.12 eV in PBEsol. Its other charges were started only there, and on another site its levels may differ.", "VASP then ran DD-RSH-CAM on two of the defect's structures and on the perfect cell, with the atoms held. Those are the states that were stable in r²SCAN or might become so, and the hybrid hasn't tested any other charge. The valence-band top is the perfect cell's highest level, moved by r²SCAN's step from its k-point to the true top, and the gap of 1.2 eV is DD-RSH-CAM's by our DFT code. DD-RSH-CAM's share of exact exchange falls from 100% at short range to 11% at long range, which is the inverse of the crystal's electronic permittivity, and is half way between at 0.4 Å.", "As the Fermi level rises through the gap, the defect's charge goes from +1 to 0. (+1/0) is shallow: no deeper state of its electron was found, and a hydrogen-like model with a calculated band mass of 0.091 free-electron masses binds it by roughly 0.01 eV. No negative state was found to be stable in the gap.", "Counting from the valence-band top, the study from r²SCAN+rVV10's energies, in HSE06's gap of 0.9 eV, has (+1/0) shallow, about 0.01 eV from the conduction-band bottom by a hydrogen-like model.", "At a charge of +1, it has 4 P at 2.53 Å, where In had 4 P at 2.55 Å.", "In DD-RSH-CAM some of the charge is in a band at a charge of 0, so that state is left out.", "These further numbers aren't settled. A state at a charge of 0 isn't counted, since some of the charge is in a band. If it is counted, then by DD-RSH-CAM's own states, at +1 and 0, (+1/0) lies 0.53 eV inside the conduction band. The energy of so spread an electron depends on the cell. At its one k-point, the perfect crystal's lowest empty level lies 0.95 eV above the conduction-band bottom, and the electron gains up to 0.17 eV by exchange with itself."]}, "run_times": {"this_property": ["Our DFT code, r²SCAN DFPT permittivity and Born charges with their ground state (8 atoms, 243 k-points, further k-points of its own for the field's response): 40 s on 16 vCPUs (AMD EPYC).", "Our DFT code, RPA@r²SCAN dielectric matrix at one q-point with its ground state (8 atoms, 4 k-points, 885 empty bands, 150 eV screening cutoff): 20 s on 16 vCPUs (AMD EPYC).", "Our DFT code, DD-RSH-CAM single point (8 atoms, 147 k-points): 75 s on 16 vCPUs (AMD EPYC).", "Our DFT code, r²SCAN single point, 2 runs (8 atoms): 8 s (50 k-points) and 14 s (243 k-points) on 4 vCPUs (AMD EPYC).", "Our DFT code, r²SCAN single point with band energies, 2 runs (8 atoms, 128 k-points): 12 s (bands at 3 k-points) and 20 s (bands at 78 k-points) on 4 vCPUs (AMD EPYC).", "Our DFT code, HSE06 single point, 2 runs (8 atoms, 147 k-points): 49 to 68 s each on 16 vCPUs (AMD EPYC).", "Our DFT code, r²SCAN single point with band energies (8 atoms, 147 k-points, bands at 4 k-points): 12 s on 4 vCPUs (AMD EPYC).", "Our DFT code, r²SCAN DFPT permittivity and Born charges with their ground state (8 atoms, 36 k-points): 3.8 min on 4 vCPUs (AMD EPYC).", "Our DFT code, r²SCAN DFPT Γ-point phonons with their ground state (8 atoms, 36 k-points): 12 min on 4 vCPUs (AMD EPYC).", "pydefect, finite-size charge corrections, 12 runs: 2 to 3 s each on 4 vCPUs (AMD EPYC), summing to 28 s.", "Its runs, timed or not, include those on the perfect crystal, and the semilocal search for the defect's structures."]}}